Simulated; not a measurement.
{"formula": "Li4ZnAl3", "space_group": "P-4m2", "property": "optical response and colour of a metal", "method": {"name": "r²SCAN", "program": "dft", "known_error": "In our tests on 21 metals, its reflectance near 633 nm missed the measured one by 4 percentage points in the median, but by 19 to 28 in copper, TiN and AuAl₂, and in an earlier test by 38 in VN."}, "notes": ["The spectrum is that of independent particles, without local fields or spin–orbit coupling. The free electrons' damping isn't calculated, but taken as 0.1 eV. The transitions between bands are smeared by 0.1 eV, and their lifetimes, which would smooth peaks and dips, are left out.", "A reflectance is a flat surface's at normal incidence, and the colour is that of its mirror reflection in daylight. They and ε are means over polarisations. The film is free-standing and has that mean ε, and the sunlight is AM1.5G. The sphere is far smaller than the wavelength, and a value for a range is a mean over photon energy.", "The lowest plasmon is taken as the first energy at which ε₁ rises through zero with an ε₂ under 2, or under 5 if that zero is sharp. The strongest peak of energy loss can lie far higher."], "structure": {"cell": {"a": 4.414, "c": 6.267}, "sites": [["Li", "1a", 0, 0, 0], ["Li", "1c", 0.5, 0.5, 0.5], ["Li", "2g", 0, 0.5, 0.2383], ["Zn", "1b", 0.5, 0.5, 0], ["Al", "1d", 0, 0, 0.5], ["Al", "2g", 0, 0.5, 0.7576]], "relaxed_in": "r²SCAN", "starting_structure": "a calculated one from the Open Quantum Materials Database"}, "values": {"unscreened_plasma_energy_of_free_electrons_eV": 5.47, "least_unscreened_plasma_energy_over_polarisations_eV": 5.37, "polarisation_of_plasmon_and_onset": "none, as they are those of the mean ε", "lowest_plasmon_eV": 1.42, "interband_onset_eV": null, "width_of_clear_window_above_plasmon_eV": 0.0, "reflectance_percent": {"450 nm": 60, "550 nm": 53, "633 nm": 47, "650 nm": 45}, "permittivity_at_633_nm": {"ε1": 17, "ε2": 17}, "interband_ε2": {"0.5 eV": 43, "0.75 eV": 29, "1 eV": 7.0, "1.25 eV": 2.7, "1.5 eV": 2.6, "2 eV": 18, "3 eV": 31, "5 eV": 2.9}, "colour_CIELAB": {"L*": 78, "a*": -2, "b*": -7, "C*": 8}, "sunlight_absorbed_by_an_opaque_piece_percent": 42, "daylight_through_a_10_nm_film_percent": 17, "width_of_hyperbolic_range_eV": 0.0, "absorption_of_a_small_sphere_in_water_um2_per_um3": {"400 to 700 nm": 7.4, "700 to 1350 nm": 10}, "mean_interband_ε2_from_800_to_2500_nm": 15}, "ground_state": {"method": "r²SCAN", "program": "dft", "energy_above_hull_meV_per_atom": 0, "magnetic_order": "none"}, "notes_on_the_results": {"notes": ["The free electrons' plasma energy is 5.47 eV (5.5 across c and 5.4 along c). With the transitions between bands, the lowest plasmon lies at 1.42 eV, where the mean ε₁ rises through zero and ε₂, with the free electrons' part, is 3.2. With such a loss a zero counts only if its width is under a fifth of its energy, and this one's width is 0.13 eV, which depends on the assumed damping.", "Up to 8 eV, the mean ε₂ of the transitions between bands has a local peak of 32 at 2.8 eV. It is already over 1 at 0.3 eV, the lowest energy that is looked at, so no onset is given. It is over 1 at the plasmon, so no clear window, in which it would stay under 1, opens there.", "Between 0.5 and 5 eV, a small sphere of it in water absorbs with its most prominent peak at 1.36 eV, where its cross-section for each volume is 44 μm² per μm³ and ε is −3.1 + 3.3i. By 5 eV that cross-section has risen further, to 74. The sphere's plasmon needs ε₁ near −3.5 and a small ε₂."]}, "run_times": {"this_property": ["r²SCAN single point with independent-particle optics (8 atoms, 490 k-points, 245-point k-mesh for the optics, 55 bands, k·p interpolation between the k-points): 35 s on 4 vCPUs (Intel Xeon)."]}}